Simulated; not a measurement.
{"formula": "La3AmO7", "space_group": "Cmcm", "property": "band gap", "method": {"name": "HSE06, without phonons or spin–orbit coupling", "program": "our DFT code", "known_error": "We have no test on such magnets, and in our tests on four magnetic dioxides of actinides HSE06 missed the measured gap by 0.3 eV on average."}, "notes": ["With americium this gap may depend on the code: in our one test, of its diiodide, VASP's was 0.4 eV narrower than our DFT code's.", "Spin–orbit coupling, which is left out, splits a partly filled f shell, and may change this gap markedly.", "Coordinates of k are in the reciprocal axes of the conventional cell.", "The remaining notes are on the crystal's structure and ground state.", "Nearly all the compounds of Am from which the hull is built are copies of like elements' compounds, so a missing competing phase is likelier than usual.", "A partly filled 5f shell has several states in r²SCAN, and a calculation can end in one that is up to 0.1 eV per atom above the lowest, with another gap and another ranking of the magnetic orders. In our tests against measurement, r²SCAN bound trivalent americium too weakly, by about 0.8 eV for each Am atom, and tetravalent by 0.4. So it can make americium divalent where it really isn't.", "r²SCAN puts the filled 5f levels of americium too high and the empty ones too low, so the real gap may be much wider than r²SCAN's, as it was by 1.5 to 2 eV in our tests of three dioxides.", "r²SCAN can choose the wrong magnetic order, or give one to a crystal that really has none."], "caution": "The crystal's structure or ground state is in some doubt; see the notes after the results.", "values": {"band_gap_eV": 2.53, "gap_type": "direct", "valence_top_at": "zone-boundary point k = (0, 1, 0)", "conduction_bottom_at": "zone-boundary point k = (0, 1, 0)", "least_direct_gap_eV": 2.53, "band_gap_with_spin_orbit_eV": null}, "structure": {"cell": {"a": 7.851, "b": 11.228, "c": 8.015}, "sites": [["La", "4a", 0, 0, 0], ["La", "8g", 0.2344, 0.265, 0.25], ["Am", "4b", 0, 0.5, 0], ["O", "4c", 0, 0.1343, 0.25], ["O", "4c", 0, 0.4224, 0.25], ["O", "4c", 0, 0.871, 0.25], ["O", "16h", 0.2014, 0.3774, 0.5267]], "relaxed_in": "r²SCAN", "starting_structure": "a guess, made by putting other elements into another crystal's structure, with its cell estimated from like compounds, by learned potentials and a fit to DFT's volumes"}, "ground_state": {"method": "r²SCAN", "program": "our DFT code", "energy_above_hull_meV_per_atom": 0, "band_gap_eV": 0.9, "band_gap_with_spin_orbit_eV": 0.73, "magnetic_order": "ferromagnetic"}, "notes_on_the_results": {"notes": ["Both edges belong to the majority spin.", "The conduction bands are as low at Γ, to within 0.01 eV.", "HSE06 with spin–orbit coupling isn't set up here for magnets. The change that the coupling makes in r²SCAN would leave a gap of 2.36 eV, but what it does to this partly filled shell there needn't hold in HSE06.", "The remaining notes are on the crystal's structure and ground state.", "The ground state's moments on americium are the spins alone, without the orbital moments that spin–orbit coupling brings. The real moments on americium, and their order, may be quite different, or they may vanish."]}, "run_times": {"this_property": ["Our DFT code, HSE06 single point with band energies, 2 runs (22 atoms, 3×3×3 k-mesh, bands at 5 k-points, spin-polarised): 4.0 to 12 min each on 16 vCPUs.", "Our DFT code, PBEsol+U single point, 2 runs (22 atoms, 8 k-points, spin-polarised): 28 to 31 s each on 4 vCPUs (Intel Xeon).", "Our DFT code, PBEsol+U search for the lowest filling of the orbitals (22 atoms, 8 k-points, spin-polarised, light settings): 46 s on 4 vCPUs (Intel Xeon).", "Together these used 4.4 vCPU-hours."]}}